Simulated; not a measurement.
{"material": "amorphous SiO₂/largely crystalline HfO₂ with an oxide layer of 75% Ti and 25% Hg", "family": "dipole layers between amorphous silica and largely crystalline hafnia", "design": {"dopant": "Ti", "codopant": "Hg", "share": 25}, "added_cations_1e14_per_cm2": {"Hg": 1.81, "Ti": 5.44}, "method": "Learned potentials made this structure. NEP89 quenched the two films, and PET-MAD relaxed them, and then, with every mass set to 25 u, melted the middle of the stack at 5000 K, held it at 3200 K for 4.5 ps, cooled it to 1400 K in 9 ps and then to 100 K, and relaxed it. r²SCAN at 500 eV (PAW, Γ point, dipole correction) then relaxed it for up to 12 steps, towards 0.12 eV/Å. Atoms tagged 0 stayed where the potentials put them, and those tagged 2 moved as one body. The undoped stacks' and crystalline oxides' values were calculated beforehand in the DFT code, with the same PAW files. A threshold shift is the vacuum step of a blank, which is the same stack with a layer of HfO₂, less this stack's.", "check_against_measurements": "This method missed its check: for six elements, differences between mean shifts were 0.32 V off, where 0.25 was allowed and predicting no change gives 0.44. That supports a large change's direction, and not its size. The other quantities are unchecked. No measured shift was compared for Hg. Measured with Ti alone, in other stacks: about +0.25 V for 1 nm of its oxide (Maeng et al., Applied Physics Letters 96, 082905, 2010).", "limits": "There is no silicon channel, gate metal or fixed charge, and the layer was put at the interface by hand. The potentials have no explicit long-range electrostatics. PET-MAD's energies favour large dipoles more than r²SCAN's do, so it probably exaggerates differences between layers. The slab's free faces can set its gap. The melt's height is fixed by an assumed volume for each oxide, which the added thickness mostly repeats.", "note": "This is one small glass. Its step scatters from glass to glass by 0.6 to 1.2 V, depending on the layer, so only the mean of many is a prediction. A state's shares are as the DFT code divides it among the atoms, and another division would give other shares.", "zero_of_the_shifts": "The blank only adds HfO₂ to HfO₂, which should shift nothing, yet its vacuum step lies 0.26 ± 0.05 V from that of the stack with no layer, for an unknown cause. So the zero of these shifts is unsure by about that much, and those from the blank were mostly more negative than the measured ones.", "threshold_shift_of_all_cells_V": {"mean": -0.39, "standard_error": 0.068, "cells": 112, "mean_from_the_stack_with_no_layer": -0.12}, "left_out_of_the_mean_because": "the gap was under 0.2 eV", "r2SCAN": {"vacuum_step_hafnia_less_silica_eV": -1.302, "slab_gap_eV": 0.01, "highest_filled_state_shares": {"O": 0.84, "Si": 0.0, "Hf": 0.03, "Ti": 0.02, "Hg": 0.11}, "lowest_empty_state_shares": {"O": 0.68, "Si": 0.01, "Hf": 0.02, "Ti": 0.02, "Hg": 0.27}, "threshold_shift_V": 0.007, "largest_force_left_eV_per_angstrom": 0.106, "dopants": {"Hg": {"effective_coordination_number": 2.89, "oxygen_bond_angstrom": 2.394, "share_of_its_oxygens_on_Si": 0.62, "share_of_its_oxygens_on_Hf": 0.38}, "Ti": {"effective_coordination_number": 4.55, "oxygen_bond_angstrom": 1.882, "share_of_its_oxygens_on_Si": 0.25, "share_of_its_oxygens_on_Hf": 0.71}}, "Si_O_Si_bridges": 43, "oxygens_on_one_Si": 10, "O_O_bonds": 0}, "structure_from_the_learned_potentials": {"cell_angstrom": [10.5, 10.5, 29.0], "elements": "O O Si O O O O Si O O O Si O O O Si O Si Si O O O O O O O Si O Si Si O O O Si O O Si O Si O Si O O O O Si O O Si O Si O O O O Si O O Si O O Si Si O O Si Si O Si Si O O O O Hf O O O O O O O O O Hf Hf O Hf Hf O O Hf O Hf O O O Hf O Hf Hf O O O O O O Hf Hf O O O Hf Hf O O Hf O Hf O O Hf O O O Hf O O O O Hf Hf O Hf O O O Hf O O O O Hf Hf Ti O O Ti Ti O Ti O O O O O O Ti O O O Hg Hg O Ti O", "tags": "1000100110000110010010110010011010101111100110011111001110000100111100112212111222122212111221121121212122212211121212112222122111122211211121211111111111111111111111", "positions_angstrom": [[6.328, 9.077, 9.956], [10.329, 9.98, 5.506], [3.38, 1.358, 6.209], [6.757, 5.049, 8.403], [0.95, 9.259, 9.82], [6.169, 8.656, 5.706], [4.841, 9.188, 7.888], [2.21, 8.694, 10.693], [2.715, 4.416, 11.543], [3.032, 5.545, 5.281], [8.821, 7.913, 5.582], [7.364, 7.682, 6.249], [7.902, 3.769, 6.434], [8.499, 6.1, 12.509], [3.128, 2.089, 10.476], [0.332, 0.782, 6.324], [10.494, 8.426, 7.614], [4.162, 2.073, 9.232], [10.331, 9.633, 8.704], [9.469, 2.91, 8.43], [9.222, 4.864, 10.322], [4.723, 3.605, 9.03], [4.513, 5.868, 10.152], [5.211, 0.859, 9.539], [10.488, 4.592, 6.726], [1.016, 7.548, 5.315], [10.083, 3.668, 9.732], [3.54, 8.05, 5.943], [9.413, 3.357, 6.87], [3.34, 5.943, 11.328], [9.632, 2.724, 13.585], [0.295, 0.471, 7.928], [10.173, 2.555, 10.89], [10.304, 8.426, 5.984], [2.272, 7.043, 10.717], [1.853, 0.997, 5.889], [9.213, 9.782, 13.434], [7.968, 7.113, 10.232], [2.895, 2.821, 11.917], [8.633, 4.498, 15.221], [10.402, 1.958, 12.382], [9.912, 2.078, 6.002], [6.963, 6.157, 5.946], [6.695, 4.785, 10.888], [0.922, 4.44, 9.185], [3.625, 4.202, 6.047], [1.872, 6.428, 7.446], [2.04, 9.253, 12.169], [7.66, 8.405, 9.351], [3.624, 9.273, 10.127], [5.65, 4.823, 9.629], [9.874, 0.432, 12.447], [3.558, 1.579, 7.816], [3.666, 2.724, 5.358], [3.754, 6.404, 12.8], [4.972, 9.745, 9.402], [2.41, 8.434, 14.958], [4.324, 0.111, 5.742], [2.386, 6.914, 5.963], [5.187, 4.408, 6.415], [7.48, 7.823, 7.849], [7.777, 7.354, 13.33], [4.714, 9.126, 6.287], [2.556, 3.998, 7.271], [10.49, 8.871, 13.862], [9.26, 3.011, 15.165], [8.051, 5.702, 11.003], [1.512, 2.187, 12.574], [6.7, 4.818, 6.792], [1.29, 4.928, 7.682], [8.212, 8.782, 12.633], [8.838, 9.544, 9.319], [6.444, 5.714, 23.655], [1.194, 8.468, 21.894], [1.11, 9.022, 18.849], [1.186, 5.74, 21.703], [4.957, 9.682, 17.769], [7.942, 2.246, 15.817], [5.082, 8.233, 15.262], [4.698, 8.47, 21.882], [4.697, 0.494, 21.697], [6.444, 0.464, 23.65], [8.031, 3.684, 18.16], [2.942, 5.715, 23.648], [9.947, 9.588, 22.192], [8.192, 1.75, 23.287], [2.274, 5.062, 17.549], [8.193, 6.999, 23.284], [3.898, 4.472, 16.333], [1.191, 7.007, 18.814], [8.815, 7.441, 19.044], [4.694, 1.752, 23.281], [4.693, 3.218, 21.892], [4.819, 5.408, 19.498], [6.566, 4.107, 20.138], [9.944, 8.152, 23.719], [4.029, 2.574, 13.037], [8.326, 9.402, 19.049], [6.442, 8.155, 23.706], [4.739, 8.657, 19.358], [4.694, 7.004, 23.276], [3.258, 1.128, 16.517], [6.442, 2.905, 23.716], [8.346, 7.362, 14.832], [1.19, 3.215, 21.891], [9.941, 5.71, 23.655], [8.2, 8.464, 21.894], [7.267, 0.319, 16.23], [9.939, 4.334, 22.184], [9.941, 2.903, 23.712], [7.647, 0.861, 18.336], [8.467, 10.396, 14.717], [8.003, 5.675, 19.362], [2.94, 4.336, 22.184], [7.581, 9.018, 17.131], [2.947, 8.154, 23.705], [3.908, 9.619, 16.049], [9.947, 0.462, 23.663], [7.847, 2.414, 19.578], [1.001, 0.449, 15.248], [2.941, 2.904, 23.711], [2.947, 9.587, 22.18], [8.2, 0.489, 21.706], [4.695, 5.739, 21.699], [10.074, 9.745, 20.097], [1.192, 1.751, 23.283], [2.948, 0.463, 23.648], [5.233, 4.386, 17.836], [0.35, 6.771, 16.296], [6.54, 9.427, 20.066], [7.015, 4.229, 16.381], [6.444, 4.336, 22.186], [8.19, 3.211, 21.892], [1.191, 7.001, 23.283], [9.837, 4.765, 20.007], [5.299, 3.016, 15.659], [8.191, 5.739, 21.702], [1.268, 5.069, 19.379], [3.988, 6.955, 18.617], [2.93, 9.384, 20.037], [1.189, 0.492, 21.702], [3.045, 4.631, 20.163], [6.45, 9.587, 22.181], [8.952, 7.496, 16.72], [1.442, 1.542, 16.51], [6.231, 7.067, 13.135], [2.44, 8.733, 17.337], [4.85, 6.77, 14.315], [0.872, 1.561, 19.821], [0.064, 2.813, 16.096], [1.816, 9.7, 13.935], [3.219, 6.176, 15.535], [1.424, 3.007, 19.045], [10.019, 9.08, 17.589], [3.394, 0.168, 14.182], [2.651, 3.108, 15.367], [5.605, 5.412, 15.36], [4.164, 1.823, 14.805], [1.142, 0.61, 18.25], [9.69, 2.02, 20.001], [7.733, 5.971, 17.311], [1.384, 4.512, 14.275], [0.397, 6.756, 13.671], [5.531, 0.472, 15.384], [2.037, 6.914, 16.855], [6.288, 6.735, 19.729]]}, "structure_after_r2SCAN": {"cell_angstrom": [10.5, 10.5, 29.0], "elements": "O O Si O O O O Si O O O Si O O O Si O Si Si O O O O O O O Si O Si Si O O O Si O O Si O Si O Si O O O O Si O O Si O Si O O O O Si O O Si O O Si Si O O Si Si O Si Si O O O O Hf O O O O O O O O O Hf Hf O Hf Hf O O Hf O Hf O O O Hf O Hf Hf O O O O O O Hf Hf O O O Hf Hf O O Hf O Hf O O Hf O O O Hf O O O O Hf Hf O Hf O O O Hf O O O O Hf Hf Ti O O Ti Ti O Ti O O O O O O Ti O O O Hg Hg O Ti O", "tags": "1000100110000110010010110010011010101111100110011111001110000100111100112212111222122212111221121121212122212211121212112222122111122211211121211111111111111111111111", "positions_angstrom": [[6.331, 9.06, 9.958], [10.329, 9.98, 5.506], [3.38, 1.358, 6.209], [6.757, 5.049, 8.403], [0.944, 9.307, 9.838], [6.169, 8.656, 5.706], [4.841, 9.188, 7.888], [2.213, 8.761, 10.681], [2.745, 4.535, 11.466], [3.032, 5.545, 5.281], [8.821, 7.913, 5.582], [7.364, 7.682, 6.249], [7.902, 3.769, 6.434], [8.563, 6.209, 12.471], [3.148, 2.123, 10.455], [0.332, 0.782, 6.324], [10.494, 8.426, 7.614], [4.186, 2.07, 9.21], [10.331, 9.633, 8.704], [9.469, 2.91, 8.43], [9.171, 4.778, 10.387], [4.723, 3.605, 9.03], [4.506, 5.94, 10.004], [5.243, 0.869, 9.523], [10.488, 4.592, 6.726], [1.016, 7.548, 5.315], [10.096, 3.681, 9.708], [3.54, 8.05, 5.943], [9.413, 3.357, 6.87], [3.379, 6.044, 11.198], [9.743, 2.948, 13.437], [0.295, 0.471, 7.928], [10.358, 2.554, 10.814], [10.304, 8.426, 5.984], [2.26, 7.115, 10.669], [1.853, 0.997, 5.889], [9.348, 9.974, 13.392], [8.037, 7.119, 10.19], [3.003, 2.955, 11.837], [8.847, 4.823, 15.025], [10.577, 2.11, 12.336], [9.912, 2.078, 6.002], [6.963, 6.157, 5.946], [6.646, 4.878, 10.905], [0.901, 4.51, 9.19], [3.625, 4.202, 6.047], [1.872, 6.428, 7.446], [2.027, 9.261, 12.194], [7.67, 8.418, 9.334], [3.632, 9.341, 10.151], [5.647, 4.846, 9.599], [10.174, 0.557, 12.477], [3.558, 1.579, 7.816], [3.666, 2.724, 5.358], [3.877, 6.528, 12.64], [4.99, 9.754, 9.394], [2.492, 8.725, 14.961], [4.324, 0.111, 5.742], [2.386, 6.914, 5.963], [5.187, 4.408, 6.415], [7.48, 7.823, 7.849], [7.902, 7.573, 13.151], [4.714, 9.126, 6.287], [2.556, 3.998, 7.271], [10.555, 9.119, 14.081], [9.45, 3.329, 15.003], [8.05, 5.729, 10.991], [1.662, 2.384, 12.607], [6.7, 4.818, 6.792], [1.29, 4.928, 7.682], [8.505, 8.942, 12.458], [8.834, 9.566, 9.305], [6.672, 6.136, 23.409], [1.422, 8.89, 21.648], [1.338, 9.338, 18.713], [1.414, 6.163, 21.457], [5.288, 9.983, 17.515], [8.151, 2.572, 15.68], [5.218, 8.523, 15.007], [4.926, 8.892, 21.637], [4.925, 0.917, 21.452], [6.673, 0.886, 23.404], [8.257, 4.049, 17.948], [3.17, 6.138, 23.403], [10.175, 10.01, 21.946], [8.42, 2.173, 23.041], [2.505, 5.412, 17.294], [8.421, 7.422, 23.039], [4.116, 4.796, 16.107], [1.386, 7.322, 18.517], [9.053, 7.843, 18.795], [4.922, 2.175, 23.035], [4.921, 3.641, 21.646], [5.041, 5.763, 19.273], [6.791, 4.56, 19.888], [10.172, 8.575, 23.473], [4.215, 2.792, 12.884], [8.504, 9.798, 18.901], [6.67, 8.578, 23.46], [4.991, 8.972, 19.134], [4.922, 7.427, 23.03], [3.486, 1.437, 16.37], [6.67, 3.327, 23.47], [8.391, 7.622, 14.678], [1.418, 3.638, 21.646], [10.169, 6.133, 23.409], [8.428, 8.887, 21.648], [7.402, 0.693, 16.086], [10.167, 4.757, 21.939], [10.169, 3.325, 23.466], [7.886, 1.243, 18.179], [8.458, 10.678, 14.517], [8.233, 6.079, 19.152], [3.169, 4.758, 21.939], [7.873, 9.415, 16.968], [3.175, 8.577, 23.46], [4.124, 9.915, 15.847], [10.175, 0.885, 23.418], [8.104, 2.814, 19.394], [1.158, 0.793, 15.178], [3.17, 3.326, 23.466], [3.175, 10.01, 21.935], [8.428, 0.911, 21.461], [4.923, 6.162, 21.453], [10.287, 10.134, 19.854], [1.42, 2.174, 23.038], [3.176, 0.886, 23.402], [5.462, 4.765, 17.596], [0.534, 7.003, 16.032], [6.744, 9.832, 19.839], [7.224, 4.582, 16.192], [6.672, 4.758, 21.94], [8.418, 3.634, 21.646], [1.419, 7.424, 23.037], [10.054, 5.15, 19.746], [5.507, 3.317, 15.477], [8.419, 6.161, 21.457], [1.492, 5.392, 19.113], [4.188, 7.296, 18.342], [3.174, 9.721, 19.794], [1.418, 0.915, 21.457], [3.264, 4.998, 19.905], [6.679, 10.01, 21.935], [9.161, 7.856, 16.509], [1.677, 1.907, 16.402], [6.35, 7.418, 12.843], [2.728, 9.072, 17.208], [5.025, 7.038, 14.067], [1.126, 1.943, 19.6], [0.295, 3.2, 15.892], [1.884, 9.988, 13.882], [3.388, 6.466, 15.269], [1.658, 3.35, 18.696], [10.357, 9.373, 17.314], [3.48, 0.419, 14.039], [2.863, 3.387, 15.228], [5.813, 5.726, 15.105], [4.376, 2.102, 14.646], [1.389, 0.92, 18.087], [9.951, 2.409, 19.784], [7.944, 6.335, 17.112], [1.544, 4.728, 14.143], [0.454, 7.029, 13.634], [5.69, 0.77, 15.158], [2.262, 7.263, 16.617], [6.46, 7.186, 19.443]]}, "run_times": ["melt and quench of 2 cells with the learned potential PET-MAD, 64 runs (166 atoms): 3,304 to 5,383 s each on 4 vCPUs (AMD EPYC, Intel Xeon).", "r²SCAN relaxation, 123 runs (166 atoms): 114 to 1,283 s each on 16 vCPUs (AMD EPYC, Intel Xeon).", "HSE06 single point, 4 runs (166 atoms): 434 to 530 s each on 16 vCPUs (AMD EPYC)."]}